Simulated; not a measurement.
{"formula": "Ni2NbSn", "space_group": "Fm-3m", "property": "relaxed structure and ground state", "method": {"name": "r²SCAN", "program": "VASP 6.6.1", "in_general": "The crystal is relaxed with density functional theory in VASP, a plane-wave PAW code, using r²SCAN, a meta-GGA functional, with spin. DFT starts from a learned potential's guess (PET-MAD or PET-OMat) where that lies near the starting structure, and from the starting structure too where the guess goes far. A few collinear magnetic orders are tried wherever a moment survives, and the relaxation keeps the starting symmetry unless such an order lowers it. All this is at 0 K, for perfectly ordered crystals, without zero-point energy, spin–orbit coupling, a Hubbard U or long-range dispersion forces. VASP gives the energies, forces and stresses, and our own optimiser moves the atoms and the cell, with the stress corrected for the finite cutoff.", "caveats": ["Grey tin, the reference for Sn, really lies about 0.02 eV per atom below white tin, the metal (Mehl et al., arXiv:2010.07168), and r²SCAN makes that 0.13. So a metal's formation energy can be about 0.1 eV too high for each Sn atom, as our fit to measured intermetallics also finds, with a wide scatter. That changes its energy above competing phases only as far as elemental Sn is one of those competing phases."]}, "notes": ["Grey tin, the reference for Sn, really lies about 0.02 eV per atom below white tin, the metal (Mehl et al., arXiv:2010.07168), and r²SCAN makes that 0.13. So a metal's formation energy can be about 0.1 eV too high for each Sn atom, as our fit to measured intermetallics also finds, with a wide scatter. That changes its energy above competing phases only as far as elemental Sn is one of those competing phases."], "values": {"volume_Å3_per_atom": 14.54, "density_g_per_cm3": 9.4, "formation_energy_eV_per_atom": -0.192, "cohesive_energy_eV_per_atom": 4.91, "band_gap_eV": 0.0, "magnetic_order": "none"}, "structure": {"cell": {"a": 6.15}, "sites": [["Ni", "8c", 0.25, 0.25, 0.25], ["Nb", "4a", 0, 0, 0], ["Sn", "4b", 0.5, 0.5, 0.5]], "relaxed_in": "r²SCAN", "starting_structure": "a measured one from the Crystallography Open Database", "before_relaxation": {"space_group": "Fm-3m", "cell": {"a": 6.179}, "sites": [["Ni", "8c", 0.25, 0.25, 0.25], ["Nb", "4a", 0, 0, 0], ["Sn", "4b", 0.5, 0.5, 0.5]]}}, "measured": ["Measured at an unlisted temperature: a = 6.179 Å (Wernick et al., Materials Letters 2, 90, 1983; COD 1539316). The relaxed volume is 1.4% smaller."], "notes_on_the_results": {"notes": ["Relaxed Ni₂NbSn: space group Fm-3m, 4 atoms in the primitive cell, 14.54 Å³ per atom, 9.40 g/cm³", "Neighbours: Ni has 4 Nb at 2.66 Å, 4 Sn at 2.66 Å and 6 Ni at 3.07 Å. Nb has 8 Ni at 2.66 Å and 6 Sn at 3.07 Å. Sn has 8 Ni at 2.66 Å and 6 Nb at 3.07 Å.", "Formation energy: −0.192 eV per atom, from ferromagnetic fcc Ni (space group Fm-3m), bcc Nb (space group Im-3m) and grey Sn (space group Fd-3m).", "Magnetism: no moments. No lower state came from starting with parallel or opposed spins.", "Band gap (r²SCAN): none, so it is a metal. The density of states at the Fermi level, averaged over about 0.1 eV, is 0.51 per eV per atom."]}, "run_times": {"this_calculation": ["VASP, r²SCAN single point, 8 runs (light settings): from 70 s (4 atoms, 432 k-points) to 9.3 min (8 atoms, 256 k-points, spin-polarised) on 4 vCPUs, summing to 27 min.", "The learned potential PET-OMat, finite-difference Hessian to precondition DFT's relaxation, 2 runs (4 atoms): 8 to 9 s each on 4 vCPUs (Intel Xeon).", "VASP, r²SCAN relaxation (4 atoms, 7×7×7 k-mesh, 2 steps): 2.9 min on 4 vCPUs (AMD EPYC).", "VASP, r²SCAN relaxation (4 atoms, 12×12×12 k-mesh, 2 steps): 1.7 min on 16 vCPUs (Intel Xeon).", "VASP, r²SCAN single point with band energies (4 atoms, 9×9×9 k-mesh, bands at 72 k-points): 3.1 min on 4 vCPUs (AMD EPYC).", "Together these used 2.7 vCPU-hours."]}}